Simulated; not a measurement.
{"formula": "Ba3Au4Sb4", "space_group": "C2/m", "property": "Bader charges", "method": {"name": "r²SCAN+rVV10, with Bader's analysis of the density", "program": "our DFT code", "known_error": "In our tests on over 100 crystals, our DFT code's and VASP's mean charges of an element differed by 0.01 e in the median, and by about 0.3 e at most, in perchlorates, where our DFT code's match a calculation with all the electrons."}, "notes": ["Sites are numbered by element in the order of the structure's list, and are given only where an element's atoms differ by 0.05 e or more.", "A Bader charge is not an oxidation state: in a salt it's usually smaller, and in an alloy it also counts how the atoms share the space.", "Our own script averages the atoms' charges, and gives any maximum of the density on a bond between two like atoms of a non-metal or metalloid to those atoms.", "Electrons between the atoms, as in an electride, count as an atom's unless the density has a maximum there.", "The values leave out spin–orbit coupling."], "structure": {"cell": {"a": 27.88, "b": 4.76, "c": 4.861, "beta": 99.57}, "sites": [["Ba", "2a", 0, 0, 0], ["Ba", "4i", 0.3483, 0, 0.8643], ["Au", "4i", 0.0995, 0, 0.606], ["Au", "4i", 0.2525, 0, 0.194], ["Sb", "4i", 0.1977, 0, 0.6431], ["Sb", "4i", 0.4469, 0, 0.4626]], "relaxed_in": "r²SCAN+rVV10", "starting_structure": "a calculated one from the Alexandria database"}, "values": {"mean_charges_e": {"Ba": 1.33, "Au": -0.75, "Sb": -0.25}, "charges_of_unlike_sites_e": {"Au1": -0.89, "Au2": -0.61, "Sb1": 0.0, "Sb2": -0.5}, "mean_basin_volumes_Å3": {"Ba": 27.7, "Au": 28.1, "Sb": 30.6}}, "ground_state": {"method": "r²SCAN+rVV10", "program": "our DFT code", "energy_above_hull_meV_per_atom": 43, "magnetic_order": "none"}, "run_times": {"this_property": ["Our DFT code, r²SCAN+rVV10 single point with Bader charges (11 atoms, 288 k-points): 18 s on 16 vCPUs (AMD EPYC)."]}}